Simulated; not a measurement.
{"formula": "TlBr", "space_group": "Fm-3m", "property": "a calculation that gave no result", "of": {"calculation": "the phonons' Boltzmann equation", "settings": {"functional": "r2SCAN", "temperature": 300, "grain": 100}}, "method": {"name": "the phonons' Boltzmann equation, for the crystal as relaxed in r²SCAN+rVV10", "program": "dft"}, "notes": ["The remaining notes are on the crystal's structure and ground state.", "A real form can lie above another if it is made at high pressure or temperature. DFT can also misrank two forms, as r²SCAN puts rutile above anatase, and hcp Co above bcc.", "Without spin–orbit coupling, the gap in r²SCAN+rVV10 of a halide of Tl or Pb is typically about 10% too narrow.", "With spin–orbit coupling a gap in r²SCAN+rVV10 is usually too narrow, so it needn't be nearer the real one than the gap without."], "structure": {"cell": {"a": 6.602}, "sites": [["Tl", "4a", 0, 0, 0], ["Br", "4b", 0.5, 0.5, 0.5]], "relaxed_in": "r²SCAN+rVV10", "starting_structure": "a calculated one from the Materials Project"}, "ground_state": {"method": "r²SCAN+rVV10", "program": "dft", "energy_above_hull_meV_per_atom": 34, "magnetic_order": "none"}, "notes_on_the_results": {"notes": ["The conductivity isn't settled, since the fitted force constants miss the harmonic forces by 7.0%, where the limit is 5%. That is a failure of the fit, which can come of displacing a loosely held atom too far, and isn't a finding about the crystal.", "The remaining notes are on the crystal's structure and ground state.", "The crystal lies 34 meV per atom above another structure of this formula, a measured one (COD 9008825) in space group Pm-3m."]}, "run_times": {"this_calculation": ["Drawing of randomly displaced supercells: 1 s on 4 vCPUs (Intel Xeon).", "r²SCAN+rVV10 single point, 60 runs: from 4 s (18 atoms, 6 k-points) to 19 s (28 atoms, 6 k-points) on 4 vCPUs, summing to 9.3 min.", "r²SCAN+rVV10 single point, 16 runs: from 4 s (30 atoms, 8 k-points) to 23 s (30 atoms, 2×2×2 k-mesh) on 16 vCPUs, summing to 2.3 min.", "r²SCAN DFPT permittivity and Born charges with their ground state (2 atoms, 6×6×6 k-mesh, further k-points of its own for the field's response): 6 s on 4 vCPUs (AMD EPYC).", "phono3py, harmonic phonons, after a fit of force constants to given forces (2 atoms, 9,261 q-points): 4 s on 16 vCPUs (AMD EPYC).", "Together these used 76 vCPU-minutes."]}}